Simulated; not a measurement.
{"material": "amorphous C₅₇H₂₈Si₁₅ at 2.351 g/cm³", "family": "covalent amorphous films", "design": {"base": "C", "second": "H", "second_percent": 28, "third": "Si", "third_percent": 15, "fourth": null, "fourth_percent": 0, "packing": 92}, "nominal_atomic_percent": {"C": 57.0, "H": 28.0, "Si": 15.0}, "method": "One cell of this glass, which learned potentials quenched from the melt and DFT then relaxed. One cell's values scatter about the glass's. Springs hindered gas molecules from forming while it was hot, and where there is Si they also hinder any O from bonding to C or H. The density is an input. So fast a quench leaves far more dangling bonds than a real film has, and the composition may really crystallise or unmix. VASP then calculated the cells in r²SCAN+rVV10 at one k-point, without spin. A cell counts as relaxed if no force is over 0.15 eV/Å. A learned potential proposes how the ions follow a strain or a field, and directions in which it slides are pinned. That can leave one cell's modulus a fifth too high. The moduli are Voigt's averages, an upper bound. Neighbours are counted within 0.4 Å of the sum of their covalent radii but not across four-membered rings, and their means are over the atoms other than hydrogen. The mean bond length averages each kind of bond's median, and leaves out bonds to hydrogen. The formation energy is from the elements' crystals and molecules, whose runs had their own cutoff and k-meshes, with no correction. The electrons' responses are plain r²SCAN's. The spectrum is of independent electrons on a finer mesh, with the empty bands raised by HSE06's shift. The index is at 633 nm, from ε∞ in a finite field, with that spectrum's dispersion. A defect's absorption can pull a cell's index below √ε∞.", "check_against_measurements": {"summary": "Against measurements on deposited films, at their measured densities, this method's mean error, and its root-mean-square error in a change, were: Young's modulus 15% high and 31% (9 cases, and 4 with no value); index 31% high and 76% (10 cases, and 7 with no value); dielectric constant κ 4% low and 23% (13 cases, and 1 with no value). Over amorphous materials of all sorts, they were 1% high and 2% for 50 bond lengths, and 1% high and 13% for 53 coordination numbers. The index did no better than predicting no change. No formation energy or thermal conductivity was compared.", "properties": {"Young's modulus": {"bar": "missed, with an error in a change of 31%, against a bar of 22% and 143% for predicting no change", "least_change_taken_as_resolved": "37%"}, "dielectric constant κ": {"bar": "missed, with an error in a change of 23%, against a bar of 15% and 40% for predicting no change", "least_change_taken_as_resolved": "27%"}, "mean bond length": {"bar": "missed, with an error in a change of 2.7% among films, against a bar of 2% and 22% for predicting no change", "least_change_taken_as_resolved": "4%"}, "mean coordination number": {"bar": "missed, with an error in a change of 13% (15% among films), against a bar of 10% and 69% for predicting no change", "least_change_taken_as_resolved": "17%"}}, "failed": {"refractive index": "an error in a change of 76%, against a bar of 3.5% and 18% for predicting no change"}}, "atoms_in_the_cell": {"C": 69, "H": 34, "Si": 18}, "density_g_per_cm3": 2.351, "youngs_modulus_gpa": 220.904, "mean_coordination": 3.609, "mean_bond_length_angstrom": 1.681, "formation_energy_ev_per_atom": 0.229, "pressure_gpa": 9.451, "bulk_modulus_gpa": 153.416, "shear_modulus_gpa": 87.659, "hse06_gap_between_levels_at_gamma_ev": 1.755, "failures": ["It gave no response to a field. Its ε∞ was very uneven or far too large, as a level in the gap can make it, and is left out."], "structure_from_the_learned_potential": {"cubic_cell_side_angstrom": 9.888, "positions_angstrom": {"C": [[8.999, 2.127, 3.726], [7.29, 1.857, 6.613], [9.784, 0.588, 0.733], [3.953, 4.669, 0.914], [7.171, 5.778, 1.101], [3.76, 2.212, 9.509], [3.724, 1.024, 7.406], [1.41, 0.117, 2.859], [8.34, 1.758, 2.327], [5.061, 1.845, 5.521], [3.877, 0.946, 1.626], [8.243, 8.582, 8.642], [3.814, 7.157, 0.828], [3.064, 8.356, 6.643], [9.519, 5.712, 8.604], [3.421, 1.044, 8.791], [6.457, 9.134, 1.223], [4.641, 5.679, 7.389], [8.237, 4.005, 6.319], [0.119, 2.526, 9.018], [3.412, 9.85, 6.406], [4.09, 5.772, 8.66], [6.308, 8.095, 7.219], [6.013, 5.479, 4.418], [1.542, 5.464, 7.165], [4.439, 9.553, 3.638], [3.878, 2.223, 1.018], [1.115, 3.626, 8.697], [3.085, 9.74, 9.456], [6.466, 2.367, 5.43], [3.808, 8.37, 1.543], [5.094, 4.446, 6.905], [3.535, 9.641, 0.897], [8.076, 2.822, 7.215], [7.356, 7.045, 6.713], [4.184, 3.495, 1.659], [1.21, 9.6, 4.301], [3.797, 7.095, 9.242], [6.24, 9.398, 9.617], [8.555, 2.76, 8.64], [4.209, 0.861, 2.987], [3.991, 5.947, 1.5], [6.756, 8.29, 8.725], [8.73, 0.35, 1.815], [0.036, 8.207, 1.794], [7.784, 9.046, 1.932], [5.121, 4.922, 3.387], [7.796, 2.752, 9.762], [4.472, 2.055, 6.855], [0.076, 2.1, 0.604], [4.595, 3.284, 7.517], [8.307, 6.338, 1.962], [8.368, 0.034, 7.919], [4.1, 3.371, 8.803], [1.075, 7.199, 1.61], [4.825, 3.643, 2.933], [4.634, 7.164, 3.493], [8.628, 7.821, 1.85], [0.695, 4.983, 8.252], [4.243, 8.36, 2.924], [0.264, 9.667, 1.947], [5.373, 6.895, 4.736], [6.352, 9.429, 6.516], [4.496, 6.008, 2.781], [2.011, 6.352, 4.52], [7.238, 0.468, 7.014], [8.628, 2.672, 1.152], [3.991, 4.613, 9.413], [9.873, 7.978, 6.258]], "H": [[2.819, 5.951, 5.134], [9.839, 0.035, 9.705], [1.926, 7.377, 2.242], [1.153, 7.975, 8.713], [2.497, 4.975, 7.106], [6.678, 0.469, 9.353], [1.67, 6.534, 7.179], [8.74, 4.839, 6.778], [4.629, 7.749, 8.923], [8.498, 0.804, 8.654], [1.448, 7.221, 0.588], [2.51, 6.615, 3.602], [1.007, 5.231, 6.243], [0.478, 4.62, 0.84], [6.173, 7.66, 4.707], [1.64, 1.18, 2.775], [6.59, 7.334, 9.219], [8.735, 3.688, 1.538], [1.771, 3.243, 7.916], [0.94, 2.468, 1.16], [6.717, 2.867, 9.762], [6.909, 4.761, 1.391], [6.94, 6.044, 6.763], [1.772, 3.748, 9.559], [0.479, 1.674, 8.432], [5.911, 0.035, 1.726], [8.835, 5.273, 9.311], [7.377, 5.757, 0.038], [5.183, 9.544, 9.482], [6.276, 6.372, 1.233], [5.958, 8.206, 1.459], [2.238, 9.479, 2.43], [8.645, 8.666, 9.639], [2.861, 3.739, 5.879]], "Si": [[8.953, 3.837, 4.527], [4.729, 7.273, 6.503], [7.856, 5.73, 3.727], [1.872, 0.817, 5.667], [6.454, 4.224, 5.716], [0.22, 5.58, 1.889], [9.796, 9.831, 6.71], [4.176, 2.35, 4.001], [7.514, 9.175, 3.868], [8.375, 7.466, 5.205], [1.029, 4.838, 3.936], [9.385, 0.504, 4.573], [2.166, 2.997, 4.811], [2.575, 8.267, 8.454], [1.56, 7.978, 5.328], [8.959, 7.205, 7.685], [4.956, 0.027, 5.376], [7.175, 1.596, 3.824]]}}, "structure_relaxed_by_dft": {"cubic_cell_side_angstrom": 9.888, "positions_angstrom": {"C": [[9.016, 2.124, 3.713], [7.281, 1.868, 6.607], [9.791, 0.587, 0.714], [3.946, 4.689, 0.925], [7.184, 5.731, 1.087], [3.755, 2.235, 9.522], [3.727, 1.042, 7.406], [1.415, 0.096, 2.851], [8.343, 1.745, 2.318], [5.061, 1.87, 5.52], [3.865, 0.965, 1.633], [8.249, 8.59, 8.643], [3.807, 7.182, 0.829], [3.065, 8.366, 6.626], [9.532, 5.71, 8.62], [3.418, 1.067, 8.793], [6.466, 9.091, 1.236], [4.632, 5.696, 7.397], [8.239, 4.02, 6.324], [0.104, 2.518, 9.003], [3.397, 9.882, 6.396], [4.084, 5.792, 8.669], [6.317, 8.096, 7.243], [6.03, 5.504, 4.419], [1.561, 5.452, 7.171], [4.43, 9.572, 3.642], [3.857, 2.247, 1.031], [1.108, 3.608, 8.674], [3.105, 9.758, 9.448], [6.475, 2.378, 5.397], [3.801, 8.388, 1.549], [5.064, 4.456, 6.901], [3.54, 9.663, 0.899], [8.055, 2.832, 7.216], [7.35, 7.047, 6.722], [4.164, 3.522, 1.676], [1.204, 9.557, 4.299], [3.766, 7.114, 9.244], [6.256, 9.382, 9.639], [8.533, 2.759, 8.639], [4.205, 0.878, 2.998], [4.0, 5.974, 1.503], [6.765, 8.279, 8.736], [8.74, 0.332, 1.802], [0.051, 8.188, 1.761], [7.795, 9.026, 1.953], [5.13, 4.943, 3.39], [7.774, 2.762, 9.762], [4.472, 2.068, 6.857], [0.065, 2.105, 0.596], [4.584, 3.299, 7.522], [8.316, 6.309, 1.957], [8.361, 0.042, 7.912], [4.093, 3.391, 8.812], [1.107, 7.187, 1.577], [4.809, 3.668, 2.958], [4.644, 7.187, 3.5], [8.65, 7.8, 1.837], [0.706, 4.976, 8.256], [4.229, 8.377, 2.933], [0.28, 9.658, 1.925], [5.379, 6.918, 4.743], [6.337, 9.427, 6.54], [4.52, 6.034, 2.775], [2.019, 6.32, 4.525], [7.216, 0.478, 7.02], [8.616, 2.678, 1.147], [3.986, 4.633, 9.42], [9.863, 7.964, 6.233]], "H": [[2.817, 5.904, 5.154], [9.868, 0.058, 9.668], [1.936, 7.363, 2.24], [1.115, 8.064, 8.665], [2.507, 4.938, 7.117], [6.706, 0.458, 9.39], [1.724, 6.519, 7.202], [8.742, 4.847, 6.801], [4.599, 7.776, 8.939], [8.511, 0.812, 8.646], [1.493, 7.218, 0.556], [2.532, 6.578, 3.608], [1.021, 5.233, 6.248], [0.536, 4.58, 0.834], [6.179, 7.675, 4.734], [1.639, 1.165, 2.781], [6.606, 7.31, 9.219], [8.719, 3.69, 1.551], [1.751, 3.225, 7.876], [0.932, 2.48, 1.151], [6.693, 2.889, 9.773], [6.891, 4.733, 1.424], [6.944, 6.044, 6.793], [1.774, 3.714, 9.534], [0.464, 1.657, 8.427], [5.901, 9.866, 1.745], [8.844, 5.261, 9.319], [7.391, 5.654, 0.021], [5.2, 9.542, 9.501], [6.3, 6.35, 1.181], [5.986, 8.149, 1.46], [2.253, 9.454, 2.447], [8.657, 8.679, 9.637], [2.749, 3.671, 5.9]], "Si": [[8.949, 3.831, 4.528], [4.726, 7.287, 6.511], [7.852, 5.734, 3.726], [1.837, 0.79, 5.673], [6.441, 4.237, 5.718], [0.249, 5.57, 1.856], [9.76, 9.839, 6.675], [4.163, 2.371, 4.014], [7.498, 9.203, 3.866], [8.35, 7.486, 5.198], [1.036, 4.826, 3.933], [9.381, 0.482, 4.539], [2.121, 2.954, 4.772], [2.564, 8.291, 8.434], [1.566, 7.96, 5.322], [8.975, 7.203, 7.695], [4.946, 0.054, 5.392], [7.174, 1.621, 3.808]]}}, "run_times": ["melt and quenches on learned NEPs in LAMMPS, and an anneal on PET-MAD-S 1.6, 6 runs (121 to 123 atoms): 8,488 to 9,180 s each on 4 vCPUs (AMD EPYC).", "r²SCAN+rVV10 relaxation in VASP, 5 runs (121 to 123 atoms): 341 to 577 s each on 16 vCPUs (AMD EPYC, Intel Xeon).", "r²SCAN response to a field in VASP, with no result, 3 runs: 57 to 111 s each on 16 vCPUs (AMD EPYC).", "r²SCAN+rVV10 elastic constants in VASP, 5 runs (121 to 123 atoms): 804 to 1,715 s each on 16 vCPUs (AMD EPYC).", "HSE06 levels in VASP, 4 runs (121 to 123 atoms): 53 to 522 s each on 16 vCPUs (AMD EPYC, Intel Xeon).", "r²SCAN optical spectrum in VASP, 4 runs (121 to 123 atoms): 281 to 674 s each on 16 vCPUs (AMD EPYC).", "r²SCAN response to a field in VASP (121 atoms): 1,137 s on 16 vCPUs (Intel Xeon).", "r²SCAN+rVV10 force constants in VASP (121 atoms): 1,129 s on 16 vCPUs (AMD EPYC)."]}